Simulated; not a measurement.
{"formula": "C5H7N11O6", "space_group": "P-1", "property": "spin–orbit splittings at the band edges", "method": {"name": "r²SCAN with spin–orbit coupling", "program": "dft", "known_error": "In our tests on 11 semiconductors with no atom heavier than tellurium, r²SCAN's split-off energies were typically 5% under the measured ones (in Carrier and Wei, arXiv:cond-mat/0403409), while its gaps are usually too narrow, and its spin splittings have had only one test against measurement (Sakano et al., arXiv:1205.3005)."}, "notes": ["The bands, and so the gap, were made self-consistent with spin–orbit coupling, with no atom moved.", "The crystal has an inversion, which with time reversal keeps every level twofold, so no band's spins are split.", "Coordinates of k are in the reciprocal axes of the conventional cell."], "caution": "The crystal's structure or ground state is in some doubt; see the notes after the results.", "values": {"r²SCAN_gap_without_the_coupling_eV": 1.95, "r²SCAN_gap_with_the_coupling_eV": 1.95, "valence_top_at": "zone-boundary point k = (0.5, 0.5, 0)", "conduction_bottom_at": "zone-boundary point k = (0, 0.5, 0)", "valence_spin_splitting_meV": 0, "valence_spin_splitting_coefficient_α_eV_Å": 0, "conduction_spin_splitting_meV": 0, "conduction_spin_splitting_coefficient_α_eV_Å": 0}, "structure": {"cell": {"a": 6.704, "b": 7.138, "c": 11.8, "alpha": 92.89, "beta": 102.14, "gamma": 88.89}, "sites": [["C", "2i", 0.1595, 0.1488, 0.1087], ["C", "2i", 0.2356, 0.9705, 0.476], ["C", "2i", 0.2635, 0.8899, 0.3686], ["C", "2i", 0.2685, 0.9853, 0.2636], ["C", "2i", 0.2739, 0.6998, 0.3873], ["H", "2i", 0.108, 0.3075, 0.9691], ["H", "2i", 0.1093, 0.7468, 0.977], ["H", "2i", 0.1297, 0.8744, 0.7221], ["H", "2i", 0.1539, 0.0744, 0.8006], ["H", "2i", 0.2533, 0.5622, 0.5401], ["H", "2i", 0.2939, 0.581, 0.3306], ["H", "2i", 0.4578, 0.1645, 0.0784], ["O", "2i", 0.0699, 0.4925, 0.778], ["O", "2i", 0.1972, 0.2118, 0.6048], ["O", "2i", 0.2483, 0.277, 0.4356], ["O", "2i", 0.3325, 0.561, 0.1374], ["O", "2i", 0.353, 0.5586, 0.7282], ["O", "2i", 0.3904, 0.7432, 0.0075], ["N", "2i", 0.0416, 0.2337, 0.0222], ["N", "2i", 0.0963, 0.0655, 0.1957], ["N", "2i", 0.1083, 0.9388, 0.7979], ["N", "2i", 0.2254, 0.1655, 0.5083], ["N", "2i", 0.2275, 0.8444, 0.5535], ["N", "2i", 0.2513, 0.6826, 0.4974], ["N", "2i", 0.2562, 0.4803, 0.7887], ["N", "2i", 0.3602, 0.1184, 0.1272], ["N", "2i", 0.3412, 0.3631, 0.8774], ["N", "2i", 0.4296, 0.0161, 0.2227], ["N", "2i", 0.4529, 0.6422, 0.0929]], "relaxed_in": "r²SCAN+rVV10", "starting_structure": "a measured one from the Crystallography Open Database"}, "ground_state": {"method": "r²SCAN+rVV10", "program": "dft", "energy_above_hull_meV_per_atom": 560, "magnetic_order": "none"}, "notes_on_the_results": {"notes": ["Without the coupling, neither edge is a threefold level that lies clear of the other bands, so no split-off energy is given.", "The remaining notes are on the crystal's structure and ground state.", "In our tests on crystals of molecules, so narrow a gap in r²SCAN+rVV10 was typically 25 to 40% narrower than HSE06's, which may itself be too narrow."]}, "run_times": {"this_property": ["r²SCAN single point, 2 runs (58 atoms): 24 s (24 k-points) and 30 s (80 k-points) on 16 vCPUs (Intel Xeon).", "r²SCAN single point with band energies, 2 runs (58 atoms, 24 k-points): 46 s (bands at 95 k-points) and 50 s (bands at 45 k-points) on 16 vCPUs.", "r²SCAN+SOC single point with band energies (58 atoms, 24 k-points, with a search for the band edges over many further k-points): 73 s on 16 vCPUs (Intel Xeon).", "Together these used 59 vCPU-minutes."]}}